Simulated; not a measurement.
{"formula": "Ti2PdCu3", "space_group": "C2/c", "property": "electric field gradients and quadrupole couplings", "method": {"name": "r²SCAN", "program": "our DFT code", "known_error": "In our tests on 74 crystals, none a known magnet or with a U, 83 quadrupole couplings lay typically 10% from the measured ones, but small ones can be far off, and in four salts with nearly degenerate d orbitals Fe's Mössbauer splittings were mostly 1.6 to 3 times too large."}, "notes": ["The gradients are for atoms at rest. Vzz is the tensor's principal value of largest size. A coupling is the size of eQVzz/h, for the isotope's tabulated quadrupole moment Q (Stone, IAEA, INDC(NDS)-0833, 2021). A site's number counts its element's sites in the structure's order.", "The gradient at Pd is what is left of large parts that cancel. In our repeats of gradients over 0.3 × 10²¹ V/m² that passed our other checks, our DFT code's and VASP's sizes differed by over a quarter at 3 of 36 sites of Pd and 12 of 55 of Pt.", "The gradients are those of the magnetic state, whose order, uneven filling of the orbitals or slight distortion can give a site a gradient or an asymmetry that the structure's symmetry forbids. Where it makes a site's atoms differ, the largest is given. An NQR line leaves out the hyperfine field of that order, which would split it."], "caution": "Some of these results are doubtful; see the notes after them.", "values": {"sites": {"Ti": {"Vzz_1e21_V_per_m2": 2.16, "asymmetry": 0.28, "isotope": "49Ti", "quadrupole_coupling_size_MHz": 12.9, "highest_NQR_line_MHz": 2.74}, "Pd": {"Vzz_1e21_V_per_m2": 5.48, "asymmetry": 0.09, "isotope": "105Pd", "quadrupole_coupling_size_MHz": 87.5, "highest_NQR_line_MHz": 26.2}, "Cu1": {"Vzz_1e21_V_per_m2": 2.64, "asymmetry": 0.27, "Vzz_axis": "at 82° to its shortest bond (to Cu)", "isotope": "63Cu", "quadrupole_coupling_size_MHz": 14.0, "highest_NQR_line_MHz": 7.1}, "Cu2": {"Vzz_1e21_V_per_m2": 2.02, "asymmetry": 0.31, "Vzz_axis": "along its bonds to Cu and Pd", "isotope": "63Cu", "quadrupole_coupling_size_MHz": 10.7, "highest_NQR_line_MHz": 5.45}}}, "structure": {"cell": {"a": 6.704, "b": 7.403, "c": 6.703, "beta": 100.64}, "sites": [["Ti", "8f", 0.1264, 0.2448, 0.123], ["Pd", "4e", 0, 0.9157, 0.25], ["Cu", "4e", 0, 0.5729, 0.25], ["Cu", "8f", 0.2365, 0.412, 0.5]], "relaxed_in": "r²SCAN", "starting_structure": "a calculated one from the Alexandria database"}, "ground_state": {"method": "r²SCAN", "program": "our DFT code", "energy_above_hull_meV_per_atom": 79, "magnetic_order": "antiferromagnetic"}, "notes_on_the_results": {"notes": ["By Löwdin's projections, Cu1's d orbitals hold 9.71 electrons, and dxy + dx²−y² − (dxz + dyz)/2 − dz² is −0.03, with z along the axis of Vzz; Cu2's d orbitals hold 9.71 electrons, and dxy + dx²−y² − (dxz + dyz)/2 − dz² is −0.03, with z along the axis of Vzz. These counts move charge from anions to cations, so they compare only between sites with like neighbours, and to about 0.03 electron. A positive imbalance makes Vzz more positive, but uneven p orbitals, which aren't counted, often outweigh it.", "At Ti and Pd, a coarser mesh of k-points may change the gradient by up to a quarter, or by 0.04 × 10²¹ V/m² where it is small.", "The remaining notes are on the crystal's structure and ground state.", "DFT often gives a metal weak moments that the real one lacks, so this one's may not be real."]}, "run_times": {"this_property": ["Our DFT code, r²SCAN single point with electric field gradients, 2 runs (12 atoms, spin-polarised): 2.8 min (600 k-points) and 5.0 min (1,200 k-points) on 16 vCPUs (Intel Xeon).", "Our DFT code, r²SCAN single point (12 atoms, 600 k-points, spin-polarised): 2.8 min on 16 vCPUs (Intel Xeon).", "Together these used 2.8 vCPU-hours."]}}